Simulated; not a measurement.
{"formula": "AgBiCr2O8", "space_group": "I-4", "property": "large polarons", "method": {"name": "r²SCAN, by Fröhlich's model and Feynman's solution of it, from the band masses, the Born charges and the vibrations at Γ", "program": "dft", "known_error": "In our tests on six simple semiconductors and halides, the electrons' coupling lay within 20% of the value that follows from measurements in five (listed by Devreese, arXiv:cond-mat/0004497) and was half of it in CuCl (whose measured phonon we took from memory), and holes, edges of d or f bands and compounds of Pb, Bi or Po weren't tested."}, "notes": ["The values leave out spin–orbit coupling.", "The remaining notes are on the crystal's structure and ground state.", "The gap in r²SCAN is typically 20 to 30% too narrow, by our tests.", "With spin–orbit coupling a gap in r²SCAN is usually too narrow, so it needn't be nearer the real one than the gap without."], "caution": "Some of these results are doubtful; see the notes after them.", "structure": {"cell": {"a": 5.069, "c": 11.626}, "sites": [["Ag", "2a", 0, 0, 0], ["Bi", "2c", 0, 0.5, 0.25], ["Cr", "2b", 0, 0, 0.5], ["Cr", "2d", 0, 0.5, 0.75], ["O", "8g", 0.1232, 0.2398, 0.4201], ["O", "8g", 0.1295, 0.7435, 0.8259]], "relaxed_in": "r²SCAN", "starting_structure": "a measured one from the Crystallography Open Database"}, "values": {"electron_frohlich_coupling": null, "electron_polaron_binding_meV": null, "electron_polaron_mass_m_e": null, "hole_frohlich_coupling": null, "hole_polaron_binding_meV": null, "hole_polaron_mass_m_e": null, "mean_longitudinal_polar_phonon_meV": null}, "ground_state": {"method": "r²SCAN", "program": "dft", "energy_above_hull_meV_per_atom": 0, "magnetic_order": "none"}, "notes_on_the_results": {"notes": ["A vibration at Γ is imaginary, at 24i cm⁻¹, so the crystal would distort. That vibration's kinetic energy is 52% Bi, 29% O and 19% Cr. The model can't be solved with that vibration. ε∞, which doesn't depend on the vibrations, is 6.81."]}, "run_times": {"this_property": ["r²SCAN DFPT Γ-point phonons, permittivity and Born charges with their ground state (12 atoms, 128 k-points, 128-point k-mesh for the density and further k-points of its own for the field's response): 30 s on 16 vCPUs (AMD EPYC).", "r²SCAN DFPT Γ-point phonons with their ground state (12 atoms, 432 k-points): 62 s on 16 vCPUs (AMD EPYC).", "r²SCAN single point with band energies, 2 runs (12 atoms, 75 k-points): 12 s (bands at 197 k-points) and 12 s (bands at 196 k-points) on 16 vCPUs (AMD EPYC).", "r²SCAN single point with band energies, 2 runs (12 atoms, 75 k-points): 5 s (bands at 1 k-point) and 5 s (bands at 3 k-points) on 4 vCPUs (AMD EPYC).", "Together these used 32 vCPU-minutes."]}}